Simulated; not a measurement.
{"formula": "SrHgGeSe4", "space_group": "Ama2", "property": "large polarons", "method": {"name": "r²SCAN+rVV10, by Fröhlich's model and Feynman's solution of it, from the band masses, the Born charges and the vibrations at Γ, with the response to a field in r²SCAN", "program": "dft", "known_error": "In our tests on six simple semiconductors and halides, the electrons' coupling lay within 20% of the value that follows from measurements in five (listed by Devreese, arXiv:cond-mat/0004497) and was half of it in CuCl (whose measured phonon we took from memory), and holes, edges of d or f bands and compounds of Pb, Bi or Po weren't tested."}, "notes": ["Spin–orbit coupling is left out. Where an edge is made of the levels of Hg or Se, other than s levels, it can change that carrier's mass severalfold, and the other values change with the mass.", "Masses are in electron masses, at the polar phonons' energy from each band edge, and α is the Fröhlich coupling. The model leaves out short-range forces, which can trap a carrier whatever its α.", "Here k is in the reciprocal vectors of the cell that is given.", "The remaining notes are on the crystal's structure and ground state.", "The gap in r²SCAN+rVV10 is typically 20 to 30% too narrow, by our tests."], "caution": "Some of these results are doubtful; see the notes after them.", "values": {"electron_frohlich_coupling": null, "electron_polaron_binding_meV": null, "electron_polaron_mass_m_e": null, "hole_frohlich_coupling": null, "hole_polaron_binding_meV": null, "hole_polaron_mass_m_e": null, "mean_longitudinal_polar_phonon_meV": null}, "structure": {"cell": {"a": 10.827, "b": 10.739, "c": 6.687}, "sites": [["Sr", "4a", 0, 0, 0], ["Hg", "4b", 0.25, 0.1675, 0.4406], ["Ge", "4b", 0.25, 0.2821, 0.9834], ["Se", "4b", 0.25, 0.0896, 0.8022], ["Se", "4b", 0.25, 0.4357, 0.7379], ["Se", "8c", 0.0755, 0.2709, 0.1973]], "relaxed_in": "r²SCAN+rVV10", "starting_structure": "a measured one from the Crystallography Open Database"}, "ground_state": {"method": "r²SCAN+rVV10", "program": "dft", "energy_above_hull_meV_per_atom": 0, "magnetic_order": "none"}, "notes_on_the_results": {"notes": ["A polar vibration is so soft that the coupling depends on small errors in the forces. The lowest polar one lies at 21 cm⁻¹, and its kinetic energy is 63% Hg and 23% Se. Adding (2.5 meV)² to the square of each vibration's energy changes the coupling by more than our limit of 8%.", "ε∞ is 6.77 and ε₀ is 13.7, and 1/ε∞ − 1/ε₀, as a mean over directions, is 0.0759. The longitudinal polar modes that screen most lie between 5 and 37 meV. One mean stands for them only roughly. Of all this, only ε∞ counts as a value.", "Electrons, at the zone-boundary point k = (0, 1, 0): the conductivity mass is 0.45, and α uses ⟨√m⟩² = 0.46. Summed over the polar modes, α is 1.68, and with a mean phonon of 15 meV the length √(ħ/2mω) is 23.7 Å. The polaron is bound by 25.5 meV, and its mass is 0.62. None of these numbers for the electrons counts as a value, since they rest on that soft vibration.", "Holes, at the zone-boundary point k = (0, 1, 0): the conductivity mass is 0.59, and α uses ⟨√m⟩² = 0.71. Summed over the polar modes, α is 2.13, and with a mean phonon of 14 meV the length √(ħ/2mω) is 19.2 Å. The polaron is bound by 31.8 meV, and its mass is 1.0. With the band's anisotropy, the coupling is taken to add to the polaron's mass as α = 2.62 would in a round band. By direction and band, the masses run from about 0.29 to 2.1 or more, so one mass stands for them only roughly. None of these numbers for the holes counts as a value, since they rest on that soft vibration.", "With so narrow a calculated gap, ε∞ and a light band's mass can be far off, and the polarons' values with them."]}, "run_times": {"this_property": ["r²SCAN+rVV10 finite-difference Γ-point phonons with their ground state (14 atoms, 75 k-points): 5.5 min on 16 vCPUs (Intel Xeon).", "r²SCAN DFPT permittivity and Born charges with their ground state (14 atoms, 75 k-points, further k-points of its own for the field's response): 64 s on 16 vCPUs (AMD EPYC).", "r²SCAN+rVV10 single point with band energies (14 atoms, 32 k-points, bands at 56 k-points): 46 s on 16 vCPUs (Intel Xeon).", "r²SCAN+rVV10 single point with band energies (14 atoms, 32 k-points, bands at 7 k-points): 37 s on 4 vCPUs (Intel Xeon).", "Together these used 2.0 vCPU-hours."]}}